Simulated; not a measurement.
{"formula": "HgPd4F12", "space_group": "I4/mmm", "property": "relaxed structure and formation energy", "method": {"name": "r²SCAN", "program": "dft", "known_error": "On oxides and halides in our tests, it missed measured formation enthalpies by 0.07 eV per atom and volumes by 1% on average. Its competing phases and elements may have used any of our builds. Put on one zero, their energies agreed within 0.13 meV per atom in nine of ten, but about one magnetic run in fifty ended in another state."}, "notes": ["A learned potential took the relaxation's first steps, and DFT finished it. No distortion of lower symmetry was looked for, except any that an order of spins or orbitals brings, so the crystal may be unstable against one.", "The values with spin–orbit coupling rest on a further run, with no atom moved and the spins started along c. All the others leave it out.", "The hull is built from a list of measured and predicted phases of these elements, in the same method. Most of those were relaxed by a learned potential and then loosely by DFT, which in a few left the potential's cell as it was.", "In our tests the cohesive energies of 22 transition metals missed by 0.4 eV per atom on average, and a compound carries its elements' errors in proportion.", "The states at the Fermi level are averaged over about 0.1 eV.", "A label such as F1 counts that element's sites, in the structure's order.", "Our list of phases has no other structure of this formula, so none was compared.", "Without a U, r²SCAN can turn an insulating oxide or halide with moments into a metal.", "r²SCAN can give a metal moments that are too large, or that the real one lacks, and can choose the wrong order."], "values": {"formation_energy_eV_per_atom": -1.445, "energy_above_hull_meV_per_atom": 36, "cohesive_energy_eV_per_atom": 3.06, "band_gap_eV": 0.0, "states_at_fermi_level_per_eV_per_atom": 0.09, "unenhanced_sommerfeld_coefficient_mJ_per_K2_per_mol_of_atoms": 0.22, "density_g_per_cm3": 5.5, "volume_Å3_per_atom": 15.18, "magnetic_order": "antiferromagnetic", "kind_of_order_is_decided_in_this_method": true, "net_moment_μB_per_formula_unit": 0.0, "formation_energy_with_spin_orbit_eV_per_atom": -1.445, "band_gap_with_spin_orbit_eV": 0.0, "states_at_fermi_level_with_spin_orbit_per_eV_per_atom": 0.09, "dimensions_of_bonding": 3, "is_polar": false, "nearest_neighbours_Å": {"Pd–F": 2.01, "Hg–F": 2.41}, "neighbours": {"Hg": "8 F at 2.41 Å [HgF₈ cube]", "Pd": "6 F (2 at 2.01 and 4 at 2.11 Å) [PdF₆ octahedron, angles 81 to 99°]", "F1": "2 Pd at 2.01 Å (145° apart)", "F2": "2 Pd at 2.11 Å (152° apart) and 1 Hg at 2.41 Å"}, "shortest_distances_of_other_pairs_Å": {"Hg–Pd": 3.48, "Pd–Pd": 3.83}, "lowest_mixture_of_other_formulas": [{"formula": "PdF3", "space_group": "R-3", "share_of_atoms": 0.471, "formation_energy_eV_per_atom": -1.483, "structure_is_from": "our own calculations"}, {"formula": "PdF2", "space_group": "Pa-3", "share_of_atoms": 0.353, "formation_energy_eV_per_atom": -1.412, "structure_is_from": "the Materials Project"}, {"formula": "HgF2", "space_group": "Fm-3m", "share_of_atoms": 0.176, "formation_energy_eV_per_atom": -1.614, "structure_is_from": "the Materials Project"}], "energy_above_that_mixture_meV_per_atom": 36}, "structure": {"cell": {"a": 8.206, "c": 7.665}, "sites": [["Hg", "2a", 0, 0, 0], ["Pd", "8f", 0.25, 0.25, 0.25], ["F", "8h", 0.3028, 0.3028, 0], ["F", "16n", 0, 0.2375, 0.1853]], "relaxed_in": "r²SCAN", "before_relaxation": {"source": "a calculated one from the Alexandria database", "space_group": "I4/mmm", "cell": {"a": 8.292, "c": 7.773}, "sites": [["Hg", "2a", 0, 0, 0], ["Pd", "8f", 0.25, 0.25, 0.25], ["F", "8h", 0.3032, 0.3032, 0], ["F", "16n", 0, 0.2386, 0.1914]]}}, "notes_on_the_results": {"notes": ["Through its 8 F, Hg shares edges with 8 Pd. Through its 6 F, Pd shares edges with 2 Hg, and corners with 6 Pd (Pd–F–Pd 145 to 152°).", "The formation energy is relative to solid Hg, fcc Pd (ferromagnetic in r²SCAN, unlike the real metal; the moments lower that metal by about 10 meV per Pd atom) and F₂ molecules.", "The PdF₂ in the mixture lies 2 meV per atom below its usual form, which is in space group P4_2/mnm (COD 2310524).", "The relaxed crystal is itself among the listed phases, one from Alexandria.", "It has no gap, as the valence and conduction bands overlap, by at least 0.30 eV.", "With spin–orbit coupling it has no gap, as the valence and conduction bands overlap by at least 0.26 eV. Without it there is none, as they overlap by at least 0.30 eV. The two overlaps come from different k-points, so a change in them needn't all be the coupling's."]}, "run_times": {"relaxation_and_ground_state": ["The learned potential PET-MAD, first guess at the structure, which DFT may not use (17 atoms): 15 s on 4 vCPUs (Intel Xeon).", "r²SCAN single point, 4 runs (17 atoms): from 10 s (72 k-points, light settings) to 21 s (72 k-points, spin-polarised, light settings) on 4 vCPUs (Intel Xeon), summing to 61 s.", "r²SCAN single point, 5 runs (spin-polarised, light settings): from 5 s (17 atoms, 72 k-points) to 16 s (34 atoms, 36 k-points) on 16 vCPUs, summing to 50 s.", "r²SCAN relaxation, 4 runs (17 atoms, spin-polarised): from 15 s (7×7×7 k-mesh, 4 steps) to 49 s (192 k-points, 7 steps) on 16 vCPUs, summing to 1.7 min.", "r²SCAN single point with band energies, 3 runs (17 atoms, 7×7×7 k-mesh, spin-polarised): from 15 s (bands at 20 k-points) to 37 s (bands at 136 k-points) on 16 vCPUs, summing to 68 s.", "r²SCAN single point with density of states (17 atoms, 5×5×5 k-mesh, 10×10×10 k-mesh for the density of states, spin-polarised): 54 s on 16 vCPUs (Intel Xeon).", "r²SCAN+SOC single point with density of states (17 atoms, 5×5×5 k-mesh, 10×10×10 k-mesh for the density of states): 3.7 min on 16 vCPUs (Intel Xeon).", "r²SCAN+SOC single point with band energies (17 atoms, 5×5×5 k-mesh, bands at 11 k-points): 28 s on 16 vCPUs (Intel Xeon).", "Together these used 2.4 vCPU-hours."]}}